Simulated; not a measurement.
{"formula": "Ca2Co", "space_group": "I4/mmm", "property": "magnetocrystalline anisotropy and orbital moments", "method": {"name": "r²SCAN with spin–orbit coupling, in the projected form, by second variation, summed by tetrahedra", "program": "dft", "known_error": "On 20 ferromagnetic metals in our tests, given their measured structures and orders, it had the measured easy direction for 16 and the anisotropy constant within a factor of two for 10, but another order can reverse its sign. r²SCAN has no unique form for spins that can tilt. On 60 random magnets with small cells, in the DFT code but with smearing, older PAW data and coarser k-meshes, the spin–orbit part in its multicollinear form, which we trust less, differed from the projected form's by a median of 21%, and had the other sign for 6. In the projected form, second variation came within 10% of self-consistent runs for 56 of the 58 of those that had both."}, "notes": ["The anisotropy is for 0 K, and includes the dipolar energy. We haven't tested the orbital moments against measurements.", "The remaining notes are on the crystal's structure and ground state.", "r²SCAN puts the magnetic metals Cr, Fe and Co too low in energy beside many of their compounds, so one that has been made can seem unstable, most of all where that element is among its competing phases.", "r²SCAN can give a metal moments that are too large, or that the real one lacks, and can choose the wrong order."], "caution": "The crystal's structure or ground state is in some doubt; see the notes after the results.", "structure": {"cell": {"a": 3.624, "c": 12.796}, "sites": [["Ca", "4e", 0, 0, 0.372], ["Co", "2a", 0, 0, 0]], "relaxed_in": "r²SCAN", "starting_structure": "a guess, made by putting other elements into a structure that a learned potential had relaxed, and scaling its cell"}, "values": {"anisotropy_constant_MJ_per_m3": -0.27, "anisotropy_energy_meV_per_magnetic_atom": -0.14, "easy_plane_at_right_angles_to": "c", "direction_is_clear_of_the_k_point_error": true, "orbital_moments_μB": {"spins along c": {"Co": 0.077}, "spins along a": {"Co": 0.084}}}, "ground_state": {"method": "r²SCAN", "program": "dft", "energy_above_hull_meV_per_atom": 260, "magnetic_order": "antiferromagnetic"}, "notes_on_the_results": {"notes": ["In the calculated order, spins are parallel out to 5.12 Å, and opposed in all of the Co–Co pairs at 6.89 Å and in none at 7.25 Å. The real crystal's pattern can be another.", "Spin–orbit coupling is added to the collinear state by second variation. In r²SCAN the spin moments within atomic spheres are Ca ±0.18, Co ±1.64 μB.", "The spins lie in the plane at right angles to c. Along c they cost 0.139 meV per magnetic atom more, so K = −0.266 MJ/m³, to within about 0.119 from the k-points and how they are summed.", "In meV per magnetic atom, the energy along a less that along c is made of −0.009 from spin–orbit coupling in second variation with smearing, −0.125 from removing the smearing and −0.005 from the dipolar fields between the atoms (without a sample's shape). Half the change in each element's spin–orbit energy is Ca −0.002, Co −0.007. That splits what two elements cause together equally between them, and would add up to the first part if second order were exact. The shares leave out what removing the smearing adds, so they are at best a rough guide to which element causes the anisotropy.", "Orbital moments are means over a site's atoms, projected on orthogonalised (Löwdin) atomic orbitals, in second variation, and positive where parallel to the atom's spin.", "The dipolar part is summed over the spin density of the run without spin–orbit coupling. It leaves out each atom's field on itself, taking an atom to be all the points that lie nearest to it.", "In its projected form, r²SCAN sees the spin density only along the direction that is being tested, so a tilt of the spins away from that direction has no exchange field.", "The finest k-mesh has 5,400 points. The directions' energies are summed on it by tetrahedra, which have no smearing but converge more slowly with the k-mesh. The density, the spin and orbital moments and the elements' shares have a Gaussian smearing of 0.1 eV. The PAW data and the cutoff, of 561 eV, are the defaults of the DFT code.", "The remaining notes are on the crystal's structure and ground state.", "Another structure of this formula, one from OQMD in space group C2/m, lies 155 meV per atom below the crystal."]}, "run_times": {"this_property": ["r²SCAN single point (6 atoms, 200 k-points, spin-polarised): 27 s on 4 vCPUs (Intel Xeon).", "NumPy and SciPy, dipolar sum over the spin density: 7 s on 4 vCPUs (Intel Xeon).", "r²SCAN single point with force-theorem magnetic anisotropy, continued from the converged state, 2 runs (6 atoms, 200 k-points, spin-polarised): 3.7 min (1,600-point k-mesh for the non-self-consistent bands) and 6.8 min (5,400-point k-mesh for the non-self-consistent bands) on 4 vCPUs (Intel Xeon).", "Together these used 44 vCPU-minutes."]}}